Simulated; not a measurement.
{"property": "formation energy and charge levels of a defect in a 2D semiconductor or insulator", "host": "monolayer MoSe₂ (2H)", "formula": "MoSe2", "defect": "a vacancy on a site of Se", "symbol": "v_Se", "series": ["Atoms on a site of Se, in monolayer MoSe₂, with what is put in changing", "Monolayers with a vacancy on the site of an anion, with the host changing"], "method": "Plane-wave PAW DFT in our DFT code, on a free-standing monolayer that repeats only in its plane, with no symmetry and no vibrations. r²SCAN+rVV10 made 68 rough relaxations in a cell of 48 sites at one k-point, from different sites, remade bonds, random moves and net spins, and from the lowest neutral shapes among 120 relaxations in the learned potential PET-MAD and in another. r²SCAN+rVV10 relaxed the lowest few at each charge in the main cell of 108 sites at Γ, and HSE06, which has no dispersion here, relaxed the lowest few of those, and each charge's shape at the next. r²SCAN+rVV10 also tried HSE06's lowest. rev-vdW-DF2 relaxed only r²SCAN+rVV10's lowest, or failing that HSE06's. Each of these three functionals has its own lattice, which is held. Forces were brought under 0.025 eV/Å. The charges from −2 to +2 were tried. The screened hybrid is a single point on HSE06's structure. It is r²SCAN with a share of exact exchange that follows the sheet's calculated screening, from 6% at short range to 100% at long range. Spin–orbit coupling is only in the values that name it, which are single points with any moment along the normal. Each listed charge's lowest state in the main cell was tested by our DFT code's search for lower electronic states. A charged cell is corrected to a lone defect by our own form of the dielectric-slab correction (after Komsa and others, Phys. Rev. X 4, 031044), with r²SCAN+rVV10's static polarisabilities and the far atoms' potentials. The large cell has 243 sites.", "lab_check_and_known_error": "This kind missed its lab check for levels, sites and ionisation energies, and passed it for the type of doping. The levels were measured by tunnelling in Mo and W dichalcogenides on substrates, while these sheets are free, and are themselves uncertain by 0.1 to 0.35 eV. With spin–orbit shifts added, HSE06's one-electron levels missed 21 measured depths by 0.30 eV on average (14% of the gap, against a mark of 10%), mostly by being shallower, and ordered 87% of clearly different pairs rightly. Its charge transition levels missed 12 by 0.29 eV (15%), the screened hybrid's by 0.27 (14%), and both ordered only 55% rightly. HSE06 had the measured type of doping in 24 of 26 cases, and the site, shape or spin in 10 of 14, some of them measured on thicker crystals, and two hosts' ionisation energies missed by 3% on average. Before doubtful measurements were set aside those were 25 of 29, 10 of 15 and, for three hosts, 6%. No formation energy was checked against a measurement. In r²SCAN+rVV10, and mostly in Mo and W dichalcogenides, a cell about twice as large moved formation energies and levels by 0.02 eV on average (under 1% of the mean energy or gap), though a shallow carrier's can move by 0.2. In that functional VASP repeated 49 formation energies to 0.02 eV on average (0.7% of their mean size), and 99 levels to under 0.01 eV (0.3% of the gap). In 59 cases from across this kind, a search with three times the starts found an HSE06 state that was over 0.1 eV lower (4% of a typical gap) at 10 of 195 charges, by up to 0.85 eV, though at none in a Mo or W dichalcogenide.", "definitions": "A defect counts as named while its guests stay near their sites and no other atom leaves its own by most of a bond. Other defects of the same atoms, such as swaps, weren't searched in full. Charge transition levels are thermodynamic, between the lowest shapes and spins found at each charge, and include the weakly screened energy of charging a sheet in vacuum. Of the band gaps, only the screened hybrid's and G₀W₀'s have that energy too, so a level just beyond another method's edge (a negative depth) can be inside a free sheet's gap. The screened hybrid's depths can be a few tenths of an eV too large, as its gap is mostly wider than G₀W₀'s and lacks spin–orbit coupling. A substrate or a dielectric would narrow the gap, and make donors and acceptors shallower. A carrier spreads over the cell if its mean weight on the outer half of the atoms is over 60% of that on all. A charge that is only such a carrier isn't counted, and a method that doesn't hold a charge has no value for its levels. A defect that is positive at mid-gap acts as a donor, and one that is negative as an acceptor, while a neutral one may still be a deep trap. There two charges are given where a level lies within 0.1 eV, and a neutral defect's spread carrier counts as given up. The screening length is 2π times the in-plane polarisability. One-electron levels are Kohn–Sham eigenvalues above that method's valence band, aligned by the far atoms with no charge correction. They're among the ten bands on either side of the last filled one, less those that spread over the cell. Without spin or spin–orbit coupling each holds two electrons. HSE06's solid reservoirs have r²SCAN+rVV10's cells, which are scaled to its own minimum unless they hold layers, chains or molecules. In a limit that is rich in one of the host's elements, the monolayer sets the other's, and no further compound is considered. A method in which the monolayer is unstable against its elements has no such limits. Heights count from the bent sheet, and nearest atoms are in Å from the defect's middle, with z along the normal. Moments are Hirshfeld's. A small v is a vacancy.", "notes": ["v_Se(-1) has opposed moments in HSE06, which favours them, so it may be a broken-symmetry stand-in for the true spin state. Its largest moment is 0.7 μB there, and 0.6 in r²SCAN+rVV10.", "At the charge +2, r²SCAN+rVV10 didn't hold a further hole at the defect.", "In HSE06 the level to the charge -2 lies well inside the conduction band, and isn't listed."], "host_values": {"lattice_constants_Å": {"HSE06": [3.281], "r²SCAN+rVV10": [3.304], "rev-vdW-DF2": [3.304]}, "bonds_in_HSE06_Å": {"Mo–Se": [2.51]}, "band_gap_eV": {"HSE06": 1.98, "screened hybrid": 2.44, "r²SCAN+rVV10": 1.57, "rev-vdW-DF2": 1.49, "r²SCAN+rVV10 with spin–orbit coupling": 1.46, "G₀W₀ from r²SCAN, on HSE06's structure": 2.18}, "valence_band_from_the_vacuum_eV": {"HSE06": -5.72, "screened hybrid": -5.99, "r²SCAN+rVV10": -5.58, "rev-vdW-DF2": -5.53, "r²SCAN+rVV10 with spin–orbit coupling": -5.48}, "static_screening_length_in_r²SCAN+rVV10_Å": 49.5, "carriers_trapped_by_the_perfect_sheet": {"about": "In the same cells and methods, the sheet with no defect was searched for a pair of holes or of electrons that traps itself, from joined atoms and broken bonds, and in HSE06 for a single carrier, from a few distortions. A positive depth means that they are lower trapped than in the band, and a negative one that the state is metastable. No barrier to trapping was calculated, and none of this was checked against a measurement.", "states": [{"carriers": "an electron", "structure_in_HSE06": "No bond is made or broken. The largest moment is 0.53 μB, on Mo.", "transition": "(0/-1)", "below_the_conduction_band_eV": {"HSE06": -0.29, "screened hybrid": -0.07}}]}, "formation_energy_eV_per_formula_unit": {"HSE06": -2.31, "r²SCAN+rVV10": -2.05, "rev-vdW-DF2": -1.85}}, "formation_energy_when_neutral_eV": {"from solid Se (P3_121)": {"HSE06": 2.86, "r²SCAN+rVV10": 2.87, "rev-vdW-DF2": 2.66, "r²SCAN+rVV10 in the large cell": 2.86}, "Mo-rich": {"HSE06": 1.71, "r²SCAN+rVV10": 1.84, "rev-vdW-DF2": 1.74}, "Se-rich": {"HSE06": 2.86, "r²SCAN+rVV10": 2.87, "rev-vdW-DF2": 2.66}}, "charge_with_the_Fermi_level_at_mid_gap": {"HSE06": "0", "screened hybrid": "0", "r²SCAN+rVV10": "0", "rev-vdW-DF2": "0"}, "charges_stable_within_the_gap": {"HSE06": [0, -1], "screened hybrid": [0, -1]}, "charge_transition_levels": [{"transition": "(+1/0)", "from_the_vacuum_eV": {"HSE06": -5.98, "screened hybrid": -5.99}, "above_the_valence_band_eV": {"HSE06": -0.25, "screened hybrid": -0.01}, "below_the_conduction_band_eV": {"HSE06": 2.23, "screened hybrid": 2.44}}, {"transition": "(0/-1)", "from_the_vacuum_eV": {"HSE06": -4.28, "screened hybrid": -4.25, "r²SCAN+rVV10": -4.26, "rev-vdW-DF2": -4.18, "r²SCAN+rVV10 with spin–orbit coupling": -4.25, "r²SCAN+rVV10 in the large cell": -4.26}, "above_the_valence_band_eV": {"HSE06": 1.44, "screened hybrid": 1.74, "r²SCAN+rVV10": 1.32, "rev-vdW-DF2": 1.36, "r²SCAN+rVV10 with spin–orbit coupling": 1.23, "r²SCAN+rVV10 in the large cell": 1.32}, "below_the_conduction_band_eV": {"HSE06": 0.54, "screened hybrid": 0.7, "r²SCAN+rVV10": 0.25, "rev-vdW-DF2": 0.14, "r²SCAN+rVV10 with spin–orbit coupling": 0.23, "r²SCAN+rVV10 in the large cell": 0.25}}], "agreement_of_the_methods": "HSE06, r²SCAN+rVV10 and rev-vdW-DF2 agree on the sign of the formation energy from the elements, and span 0.21 eV, or 7% of the largest. HSE06, screened hybrid, r²SCAN+rVV10 and rev-vdW-DF2 agree on its charge at mid-gap. From the vacuum, the 2 functionals' (+1/0) levels span 0.01 eV, or 1% of HSE06's gap. From the vacuum, the 4 functionals' (0/-1) levels span 0.10 eV, or 5% of HSE06's gap.", "states": [{"charge": 1, "method": "HSE06", "net_spin_μB": 1, "structure": "A site of Se is empty, and around it Mo–Mo is 3.25 Å, against 3.28 Å in the perfect sheet.", "largest_moments_μB": ["Mo 0.25", "Mo 0.25", "Mo 0.25"], "one_electron_levels_in_the_gap_eV": {"HSE06": ["1.17 (×2): up, empty, 71% on Mo, 29% on Se", "0.38: down, empty, 72% on Mo, 28% on Se", "1.54 (×2): down, empty, 72% on Mo, 28% on Se"]}, "charge_correction_eV": 0.72, "nearest_atoms": ["Mo 0.00 -1.88 -0.09", "Mo -1.63 0.94 -0.09", "Mo 1.63 0.94 -0.09", "Se -1.61 2.77 1.60", "Se 1.60 -2.78 1.60", "Se 3.21 0.01 1.60", "Se 1.61 2.77 1.60", "Se -3.21 0.01 1.60", "Se -1.60 -2.78 1.60", "Se 0.00 0.00 -1.71"]}, {"charge": 0, "method": "HSE06", "net_spin_μB": 0, "structure": "A site of Se is empty, and around it Mo–Mo is 3.11 Å, against 3.28 Å in the perfect sheet.", "one_electron_levels_in_the_gap_eV": {"HSE06": ["1.61 (×2): empty, 72% on Mo, 28% on Se"], "r²SCAN+rVV10 with spin–orbit coupling": ["1.06 (×2): empty", "1.10 (×2): empty"]}, "nearest_atoms": ["Mo 0.00 -1.80 -0.13", "Mo -1.56 0.90 -0.13", "Mo 1.56 0.90 -0.13", "Se -1.58 2.74 1.58", "Se 1.58 -2.74 1.58", "Se 3.16 0.00 1.58", "Se 1.58 2.74 1.58", "Se -3.16 0.00 1.58", "Se -1.58 -2.74 1.58", "Se 0.00 0.00 -1.84"]}, {"charge": -1, "method": "HSE06", "net_spin_μB": 1, "structure": "A site of Se is empty, and around it Mo–Mo is 3.15 (×2) and 3.28 Å, against 3.28 Å in the perfect sheet.", "largest_moments_μB": ["Mo 0.72", "Mo 0.72", "Mo -0.41", "Mo -0.13"], "one_electron_levels_in_the_gap_eV": {"HSE06": ["0.66: up, filled, 71% on Mo, 29% on Se", "1.94: up, empty, 77% on Mo, 23% on Se", "0.13: down, filled, 73% on Mo, 27% on Se", "1.91: down, empty, 76% on Mo, 24% on Se"], "r²SCAN+rVV10 with spin–orbit coupling": ["0.09: filled", "0.76: filled", "1.41 (×2): empty"]}, "charge_correction_eV": 0.73, "nearest_atoms": ["Mo 0.00 -1.79 -0.13", "Mo -1.64 0.89 -0.17", "Mo 1.64 0.89 -0.17", "Se 1.59 -2.73 1.58", "Se -1.59 -2.73 1.58", "Se -1.60 2.73 1.55", "Se 1.60 2.73 1.55", "Se 3.19 -0.01 1.58", "Se -3.19 -0.01 1.58", "Se 0.00 0.02 -1.82"]}], "run_times": ["r²SCAN+rVV10 single point in our DFT code (48 atoms): 16 s on 4 vCPUs (AMD EPYC).", "r²SCAN+rVV10 rough relaxations of the search, up to eight in turn, in our DFT code, 19 runs (47 atoms): 22 to 673 s each on 4 vCPUs (AMD EPYC, Intel Xeon).", "relaxations with a learned potential, and not DFT (47 atoms): 3 s on one shared H100.", "relaxations with the learned potential PET-MAD, and not DFT (47 atoms): 49 s on 16 vCPUs (Intel Xeon).", "r²SCAN+rVV10 single point in our DFT code, 5 runs (107 to 108 atoms): 37 to 72 s each on 16 vCPUs (AMD EPYC).", "r²SCAN+rVV10 relaxation in our DFT code, 10 runs (107 atoms): 42 to 314 s each on 16 vCPUs (AMD EPYC, Intel Xeon).", "HSE06 single point in our DFT code (108 atoms): 18 s on one H200.", "HSE06 relaxation in our DFT code, 5 runs (107 atoms): 122 to 1,153 s each on 16 vCPUs (AMD EPYC).", "HSE06 relaxation in our DFT code (107 atoms): 26 s on one H100.", "HSE06 search for a lower electronic state in our DFT code (107 atoms): 56 s on one H100.", "screened hybrid single point in our DFT code (108 atoms): 23 s on one H200.", "screened hybrid single point with a search for a lower electronic state in our DFT code (107 atoms): 116 s on one H100.", "rev-vdW-DF2 single point in our DFT code (108 atoms): 30 s on 16 vCPUs (AMD EPYC).", "rev-vdW-DF2 relaxation with a search for a lower electronic state in our DFT code, 4 runs (107 atoms): 56 to 220 s each on 16 vCPUs (AMD EPYC).", "HSE06 search for a lower electronic state in our DFT code, 3 runs (107 atoms): 1,248 to 1,616 s each on 16 vCPUs (AMD EPYC).", "r²SCAN+rVV10 search for a lower electronic state in our DFT code, 4 runs (107 atoms): 211 to 2,914 s each on 16 vCPUs (AMD EPYC, Intel Xeon Platinum 8259CL).", "screened hybrid single point with a search for a lower electronic state in our DFT code, 3 runs (107 atoms): 39 to 112 s each on one H200.", "r²SCAN+rVV10 spin–orbit single point in our DFT code (108 atoms): 14 s on one H200.", "r²SCAN+rVV10 spin–orbit single point with a search for a lower electronic state in our DFT code, 3 runs (107 atoms): 23 to 42 s each on one H200.", "r²SCAN+rVV10 single point in our DFT code (243 atoms): 17 s on one H200.", "r²SCAN+rVV10 relaxation in our DFT code, 2 runs (242 atoms): 25 to 26 s each on one H200.", "r²SCAN+rVV10 relaxation in our DFT code (242 atoms): 29 s on one H100."]}